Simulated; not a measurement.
{"title": "A matched pair for the selective deposition of Mn: Mn(EtCp)₂, with no inhibitor, on Ru(0001) and on SiO₂", "precursor": "Mn(EtCp)₂ [bis(ethylcyclopentadienyl)manganese]", "co-reactant": "H₂ [hydrogen]", "series": ["Selective deposition: each precursor, with no inhibitor, on two surfaces. The first is bare Ru(0001), and the second is amorphous SiO₂ with 4.1 OH per nm²"], "method": "Plane-wave PAW DFT, on periodic slabs. Learned potentials quenched any glass and proposed the poses and paths, and r²SCAN+rVV10 refined the lowest, so it gives the structures, bond lengths and charges. The other functionals' energies are single points on those structures, with hybrids only where the slab has a gap. A lower pose or path may exist, and only a few sorts of first reaction were searched.", "known_errors": "Such calculations failed our test of whether they predict a measured selectivity. A kinetic rule, which we fixed beforehand, turned their energies into a call of growth on one surface, on the other, or with no selectivity. It was right for 22 of 50 published cases (44%), where always saying “no selectivity” is right for 25. Of the 25 selective cases it got 6 and had 3 backwards, and it called 9 of the other 25 selective. Where all the functionals agreed it was right for 19 of 38. On 24 further cases it got 11, as does that same guess. This tests the slabs, the energies and that rule together, and says nothing of any one energy's accuracy. The simpler comparisons of rates that are given here weren't tested themselves, and neither they nor the methods' agreement should be read as a forecast of whether or where a film grows. Each surface is one small, ideal patch, which is taken to stay as it is. A rate is that of the most reactive site that was found, however scarce, so a face with few such sites can seem as reactive as one with many. Steps, grain boundaries, dirt, later reactions, the precursor's decomposition in the gas and the growth of nuclei are left out, so a ratio of first steps' rates isn't a film's selectivity. This method's transition states missed our check against measurements: r²SCAN+rVV10 put 18 of 19, mostly of small molecules on silicon and metals, lower against the gas than experiments do, and was off by 0.38 eV on average (76% of their mean size, or 3.7 decades in a rate at 250 °C), and rev-vdW-DF2 by 0.30 eV (59%). A second check judged r²SCAN+rVV10's mean errors by pass marks that we fixed beforehand. Its measurements are mostly of small molecules, and its desorptions mostly of weakly bound ones, near 200 K. The 55 free-energy barriers to desorption from metals were 22% off, mostly too high, which passes, but is no better than guessing one value for all (rev-vdW-DF2 was 30% off, mostly too low, and misses). Without Au and Ag r²SCAN+rVV10's error is 32%, which would miss. The 31 on bare oxides and graphite were 18% off, which passes (rev-vdW-DF2 was 29% off, and misses). The 20 prefactors of desorption were 1.5 decades off, mostly too high, which only just passes, but is no better than guessing one value for all. The 16 free-energy barriers to a first reaction on metals were 26% off, mostly too low, which misses (rev-vdW-DF2 was 26% off, mostly too low, and misses). The 14 free-energy barriers to a layer's decomposition on metals were 51% off, mostly too high, which misses, and is no better than guessing one value for all (rev-vdW-DF2 was 50% off, and misses). The worst was four times too high, in a perfect layer that left its fragments no free site, and 3 more layers gave no value. The 10 chances that a precursor reacts at a collision were 4.2 decades off, too high in 8, which misses, and is no better than guessing one value for all (rev-vdW-DF2 was 4.0 decades off, too high in 8, and misses). About half of those references are our estimates from the dose that saturates a face, whereas the calculation is for its best site. The 12 chances that H₂ or CH₄ reacts at a collision with a metal were 1.6 decades off, too high in 12, which passes (rev-vdW-DF2 was 1.0 decades off, too high in 10, and passes). The 43 full layers' densities were 27% off, which misses. On metals the outcome was right for 42 of 43 molecules that react on heating, and 18 of 27 that leave whole, which misses. Another 5 of its slowest cases hadn't ended. No rate was checked for a precursor of Mo, Ru or Hf, on a native oxide, or for any precursor on a layer. The SiO₂ slab isn't in its lowest form. The values here count from the slab as it was prepared, unless they say otherwise.", "definitions": "Energies are electronic ones, in eV, with no zero-point term. A binding energy, a top and a reaction energy count from the surface and the molecule apart, and are negative where they lie lower. A reaction's top is its highest saddle, or what stands in for one, and its products may lie higher still. Its barrier is that top above the whole molecule's bound state, as it's given. No barrier was searched between that state and the gas or a path's start, so the desorption barrier is taken as the binding's size. A reaction's values are those of the site where its path was followed, and its product may lie lower at another. A table of the fastest reaction's rates takes each method's own fastest at each temperature. A star marks what is bound to the surface, and ·H a molecule or ligand that has taken up a hydrogen.", "rates": {"about": "Rates are by transition-state theory, from each named method's energies on r²SCAN+rVV10's structures, with a value for each temperature. The spread is the range of the methods' logarithms. rev-vdW-DF2 and optB88-vdW are close kin, so their agreement shows little. Gases are ideal, with their translation, rigid rotation, symmetry number and spin. Calculated vibrations are r²SCAN+rVV10's harmonic ones, of the whole molecule and of the surface's light atoms that it engages. A small imaginary one counts as real, and any under 50 cm⁻¹ is raised to that. Estimated vibrations come from a rule of ours, which turns a gas's rigid motions into soft vibrations and is fitted to calculated ones, so their prefactors are only typical ones. On 919 calculated states, most of them outside that fit, it misses the free energy's thermal part by 12% on average (about 13-fold in a rate at 280 °C), and by far more with bulky ligands, so it's shifted to match a like calculated state where there is one. Every site is taken to cover 0.2 nm², to match the calculated one, to ignore its neighbours and to trap each molecule that strikes it while it's empty. Desorption follows from that by detailed balance. “At once” marks a constant over kT/h, about 10¹³ s⁻¹, where this theory fails and no spread is given. A reaction's rate is how fast an unreacted site is converted for good, if that were its only reaction. A product can fall back until its by-product leaves, or until a further step uses it up, which is assumed to take a second. Only the time that a site spends unreacted is counted, so a rate can exceed that step's. An H atom that splits off an arriving molecule on a metal is assumed not to return. The rate includes the wait for a molecule, so it can't exceed the collisions, and methods that all reach that limit may still differ on the barrier. Tunnelling, other conformers and a weakly bound molecule's free gliding are left out, so the spread isn't the whole error. These are single steps on an ideal face, and not rates of growth.", "celsius": [150, 250, 350], "pressures_Pa": {"precursor": 10, "co-reactant": 100}}, "surfaces": {"Ru(0001)": {"is": "bare Ru(0001)", "work_function_eV": {"r²SCAN+rVV10": 5.15}}, "SiO₂": {"is": "amorphous SiO₂ with 4.1 OH per nm²", "note": "This is one patch of 1.5 nm² of one glass, whose sites differ from each other and from other patches'. It has strained small rings, and hollows about 5 Å deep.", "slab's_band_edges_from_the_vacuum_eV": {"r²SCAN+rVV10": {"highest_filled": -8.15, "lowest_empty": -1.93}, "HSE06-D3(BJ)": {"highest_filled": -9.09, "lowest_empty": -1.75}}}}, "precursor_on_the_clean_surfaces": {"Ru(0001)": {"cell": "1.01 nm², 64 atoms before the gas, 3×3 k-points and 510 eV", "doubts": ["Some of these results are doubtful; see the notes after them."], "whole_molecule": {"shortest_distances_Å": {"its Mn to the face's Ru": 2.42, "its C to the face's Ru": 2.24}, "its_most_stretched_bond": "Mn–C, by 64%", "bader_charge_of_the_bound_molecule_e": -0.21, "binding_energy_eV": {"r²SCAN+rVV10": -4.54, "rev-vdW-DF2": -4.27, "optB88-vdW": -4.07, "spread": "0.47 eV (10%)"}, "vibrations": "calculated", "desorption": {"log10_prefactor_per_second_at_250_C": 21.7, "log10_rate_constant_per_second": {"r²SCAN+rVV10": [-33.2, -22.7, -15.6], "rev-vdW-DF2": [-30.0, -20.1, -13.4], "optB88-vdW": [-27.7, -18.2, -11.8], "spread": [5.5, 4.5, 3.8]}}}, "fastest_reaction_by_r²SCAN+rVV10_at_250_C": {"equation": "Mn(EtCp)₂ → C₁₄H₁₇Mn* + H*, by C–H scission", "doubts": ["Some of these results are doubtful; see the notes after them."], "sort": "scission of one of its C–H bonds", "lengths_at_its_top_Å": {"C–H, parting": 1.54}, "bader_charge_of_the_gas's_atoms_at_its_end_e": -0.81, "top_eV": {"r²SCAN+rVV10": -4.28, "rev-vdW-DF2": -4.0, "optB88-vdW": -3.77, "spread": "0.51 eV (12%)"}, "reaction_energy_eV": {"r²SCAN+rVV10": -5.26, "rev-vdW-DF2": -4.85, "optB88-vdW": -4.54, "spread": "0.72 eV (14%)"}, "vibrations": "calculated", "log10_prefactor_per_second_at_250_C": 13.1, "notes_on_the_results": {"doubts": ["In its product's settled form a further bond (Mn–C) is 162% longer than in the gas, and so has all but parted.", "On its path the molecule comes near its periodic image, so the values include that contact.", "Its reaction energy is that of a lower form of the product, to which no way was calculated."]}}, "other_reactions": [{"equation": "Mn(EtCp)₂ → Mn(EtCp)* + EtCp*", "doubts": ["Some of these results are doubtful; see the notes after them."], "r²SCAN+rVV10": {"top_eV": -3.86, "reaction_energy_eV": -5.25}, "notes_on_the_results": {"doubts": ["Its top is a constrained structure, and no saddle.", "On its path the molecule comes near its periodic image, so the values include that contact."]}}], "notes_on_the_results": {"doubts": ["The bound molecule comes within 2.0 Å of its periodic image, so its energy includes that contact.", "The bound molecule has a bond far longer than in the gas (Mn–C, by 64%), so it's only loosely called whole. Its binding, and the barriers that count from it, are those of a molecule that has already opened or partly come apart."]}}}, "co_reactant_on_the_clean_surface": {"Ru(0001)": {"cell": "1.01 nm², 64 atoms before the gas, 3×3 k-points and 510 eV", "doubts": ["Some of these results are doubtful; see the notes after them."], "whole_molecule": {"shortest_distances_Å": {"its H to the face's Ru": 1.7}, "its_most_stretched_bond": "H–H, by 28%", "bader_charge_of_the_bound_molecule_e": -0.07, "binding_energy_eV": {"r²SCAN+rVV10": -0.68, "rev-vdW-DF2": -0.51, "optB88-vdW": -0.43, "spread": "0.25 eV (37%)"}, "vibrations": "calculated", "desorption": {"log10_prefactor_per_second_at_250_C": 14.7, "log10_rate_constant_per_second": {"r²SCAN+rVV10": [7.1, 8.5, 9.5], "rev-vdW-DF2": [9.1, 10.2, 10.9], "optB88-vdW": [10.1, 11.0, 11.6], "spread": [3.0, 2.5]}}}, "fastest_reaction_by_r²SCAN+rVV10_at_250_C": {"equation": "H₂ → H* + H*", "doubts": ["Some of these results are doubtful; see the notes after them."], "sort": "scission of its H–H bond", "lengths_at_its_top_Å": {"H–H, parting": 1.17}, "bader_charge_of_the_gas's_atoms_at_its_end_e": -0.56, "barrier_eV": {"r²SCAN+rVV10": 0.02, "rev-vdW-DF2": 0.03, "optB88-vdW": 0.04, "spread": "0.02 eV"}, "top_eV": {"r²SCAN+rVV10": -0.66, "rev-vdW-DF2": -0.48, "optB88-vdW": -0.38, "spread": "0.28 eV (42%)"}, "reaction_energy_eV": {"r²SCAN+rVV10": -1.38, "rev-vdW-DF2": -1.17, "optB88-vdW": -1.04, "spread": "0.34 eV (25%)"}, "vibrations": "calculated", "notes_on_the_results": {"doubts": ["By r²SCAN+rVV10 at 250 °C its H could return within a second, so its rate holds only if that H is carried off."]}}, "log10_rate_of_the_fastest_reaction_per_site_per_second": {"r²SCAN+rVV10": [6.3, 6.2, 6.2], "rev-vdW-DF2": [6.3, 6.2, 6.2], "optB88-vdW": [6.3, 6.2, 6.2], "spread": [0.0, 0.0, 0.0]}, "notes_on_the_results": {"doubts": ["The bound molecule has a bond far longer than in the gas (H–H, by 28%), so it's only loosely called whole."]}}}, "comparison": {"about": "These are calculated steps on ideal slabs, and no forecast of whether or where a film grows, even where the methods agree. A rule that we built on such steps called 22 of 50 published cases of selective deposition rightly (44%), where always saying “no selectivity” gets 25. What follows comes from the same states as the rates above. The precursor's uptake is how often an empty site gains it for at least a second. Where the bound molecule stays that long, every collision is assumed to count, less any that a calculated saddle before that state turns back. Otherwise it's the collisions times the chance of its likeliest reaction that leaves its central atom there. It has a range where a product can fall back or carry that atom off, or where the whole molecule, if it ignored its neighbours, would fill most sites but leaves within a second, as the further step that uses that state up takes a second or no time. Where r²SCAN+rVV10 has a by-product leave within that second, its calculated exit is the further step, and gives no range.", "log10_of_the_precursor's_uptake_on_Ru(0001)_over_that_on_SiO₂": {"r²SCAN+rVV10": [0.0, 0.0, 0.1], "rev-vdW-DF2": [0.0, 0.3], "optB88-vdW": [0.0, 0.0, 0.0]}, "at_250_C": "By r²SCAN+rVV10, on Ru(0001) the precursor binds by 4.5 eV and stays, and is assumed to be taken up at every collision, which is an upper limit, as any barrier on its way in is left out. On Ru(0001) its bound state already has a bond far longer than in the gas, and so is partly reacted. On SiO₂ the precursor is taken up by reacting (O–H* + Mn(EtCp)₂ → O–Mn(EtCp)* + EtCpH), at about 10^4 s⁻¹. Its calculated uptake is within tenfold on the two by all 3 methods. It's over 1 s⁻¹ on both by all 3 methods."}}